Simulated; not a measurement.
{"material": "amorphous SiO₂/largely crystalline HfO₂ with an oxide layer of 50% Ge and 50% Lu, at 10.9×10¹⁴ cations/cm²", "family": "thinner and thicker dipole layers between amorphous silica and largely crystalline hafnia", "design": {"dopant": "Ge", "codopant": "Lu", "share": 50, "cations": 12}, "added_cations_1e14_per_cm2": {"Ge": 5.44, "Lu": 5.44}, "method": "Learned potentials made this structure. NEP89 quenched the two films, and PET-MAD relaxed them, and then, with every mass set to 25 u, melted the middle of the stack at 5000 K, held it at 3200 K for 4.5 ps, cooled it to 1400 K in 9 ps and then to 100 K, and relaxed it. r²SCAN at 500 eV (PAW, Γ point, dipole correction) then relaxed it for up to 12 steps, towards 0.12 eV/Å. Atoms tagged 0 stayed where the potentials put them, and those tagged 2 moved as one body. The undoped stacks' and crystalline oxides' values were calculated beforehand in the DFT code, with the same PAW files. A threshold shift is the vacuum step of a blank, which is the same stack with a layer of HfO₂, less this stack's. The blank's layer has as many cations as this one. What HSE06 adds to the blank is taken from a blank with eight. No cell was tested for whether bonds still join the silica to the hafnia.", "check_against_measurements": "At this dose the method failed its check. With La, Al and Y, mean shifts from the blank were 0.37 V off, where predicting no shift gives 0.29, though the three came out in the measured order. From the stack with no layer, which wasn't the check's zero, they were 0.20 V off. The measured values were interpolated or scaled from other doses, and the other elements and quantities are unchecked at this one. No measured shift was compared for Ge. No measured shift was compared for Lu.", "limits": "There is no silicon channel, gate metal or fixed charge, and the layer was put at the interface by hand. The potentials have no explicit long-range electrostatics. PET-MAD's energies favour large dipoles more than r²SCAN's do, so it probably exaggerates differences between layers. The slab's free faces can set its gap. The melt's height is fixed by an assumed volume for each oxide, which the added thickness mostly repeats.", "note": "This is one small glass. Its step scatters from glass to glass by 0.6 to 1.2 V, depending on the layer, so only the mean of many is a prediction. A state's shares are as the DFT code divides it among the atoms, and another division would give other shares.", "zero_of_the_shifts": "The blank only adds HfO₂ to HfO₂, which should shift nothing, yet its vacuum step lies 0.41 ± 0.05 V from that of the stack with no layer, for an unknown cause. So the zero of these shifts is unsure by about that much, and those from the blank were mostly more negative than the measured ones. This layer's mean shift is negative from the blank and positive from the stack with no layer, so the calculation doesn't show which way it moves a threshold.", "threshold_shift_of_all_cells_V": {"mean": -0.181, "standard_error": 0.082, "cells": 127, "mean_from_the_stack_with_no_layer": 0.219}, "r2SCAN": {"vacuum_step_hafnia_less_silica_eV": -1.312, "slab_gap_eV": 3.665, "highest_filled_state_shares": {"O": 0.91, "Si": 0.02, "Hf": 0.01, "Lu": 0.06, "Ge": 0.0}, "lowest_empty_state_shares": {"O": 0.57, "Si": 0.01, "Hf": 0.19, "Lu": 0.05, "Ge": 0.18}, "threshold_shift_V": -0.344, "largest_force_left_eV_per_angstrom": 0.75, "dopants": {"Ge": {"effective_coordination_number": 4.37, "oxygen_bond_angstrom": 1.793, "share_of_its_oxygens_on_Si": 0.12, "share_of_its_oxygens_on_Hf": 0.72}, "Lu": {"effective_coordination_number": 5.16, "oxygen_bond_angstrom": 2.206, "share_of_its_oxygens_on_Si": 0.56, "share_of_its_oxygens_on_Hf": 0.44}}, "Si_O_Si_bridges": 41, "oxygens_on_one_Si": 15, "O_O_bonds": 0}, "structure_from_the_learned_potentials": {"cell_angstrom": [10.5, 10.5, 30.0], "elements": "O Si O O Si O O O O O O O Si Si O O Si Si O O Si O O O O O O Si Si O Si Si O Si Si Si O Si O O O Si Si O O O O O Si Si O O Si Si O O O O O O Si O O O O Si O O O O Si O O O O Hf O O Hf O O O O O O O Hf O O O O O O Hf O O O O Hf O O O Hf Hf O O Hf Hf O O O O O O O O Hf O Hf O Hf Hf O Hf O Hf O Hf O Hf Hf O Hf O O Hf O Hf Hf O O Hf O Hf O O O Lu Lu O Ge O Ge Lu Ge O O O Lu Ge O O O Lu O Lu O O O O O O O O Ge O Ge", "tags": "111010100010011100000100100111111011000101011111000100100001010010110010122222112211112221212122112212111122211111121222122221212111212122211211111111111111111111111111111111111", "positions_angstrom": [[1.865, 2.837, 9.428], [3.358, 10.147, 11.494], [10.358, 1.085, 10.138], [10.174, 3.996, 5.075], [5.761, 3.202, 13.922], [6.128, 1.006, 5.553], [3.52, 1.262, 11.462], [4.032, 7.667, 8.176], [0.287, 7.834, 7.391], [8.171, 8.088, 7.74], [0.178, 0.578, 17.142], [9.475, 1.37, 5.466], [5.433, 10.312, 6.447], [3.008, 4.02, 9.37], [10.171, 8.512, 9.691], [8.108, 9.678, 10.465], [9.619, 8.668, 8.14], [2.504, 10.096, 6.708], [2.319, 4.42, 5.453], [2.261, 8.677, 5.906], [0.765, 8.012, 5.846], [7.034, 7.198, 9.789], [1.303, 0.606, 6.336], [10.314, 9.224, 5.235], [6.218, 8.55, 11.816], [5.412, 8.695, 6.129], [7.575, 3.194, 5.377], [0.492, 6.895, 16.39], [4.758, 2.229, 11.034], [2.521, 5.208, 10.396], [7.525, 8.201, 10.998], [8.736, 0.676, 10.518], [10.066, 3.924, 9.658], [4.936, 7.294, 6.872], [2.272, 5.816, 11.918], [0.454, 2.674, 10.23], [6.409, 2.52, 7.679], [6.594, 1.3, 8.74], [6.242, 6.45, 7.319], [4.326, 3.467, 10.119], [8.523, 5.543, 8.298], [0.832, 8.391, 10.897], [10.264, 0.127, 6.12], [8.079, 1.458, 9.285], [0.466, 2.786, 11.841], [3.692, 9.69, 13.019], [3.535, 6.593, 12.691], [9.188, 5.358, 13.787], [9.132, 2.937, 5.783], [0.816, 5.0, 5.707], [6.099, 10.469, 7.93], [2.082, 7.811, 9.937], [6.217, 2.586, 6.054], [9.75, 4.507, 8.172], [3.597, 6.428, 16.623], [9.269, 3.171, 7.387], [0.504, 5.069, 7.305], [4.152, 6.164, 5.995], [0.719, 6.55, 5.143], [4.127, 9.36, 10.311], [3.755, 4.588, 6.226], [9.52, 6.152, 16.478], [2.544, 9.824, 8.301], [3.454, 4.271, 7.79], [1.769, 9.901, 11.226], [7.463, 6.754, 8.312], [5.412, 2.744, 12.408], [6.499, 7.295, 14.935], [3.888, 0.28, 6.306], [4.923, 3.544, 5.727], [3.213, 8.631, 9.166], [9.679, 10.195, 7.582], [4.397, 5.963, 19.146], [2.763, 2.471, 22.905], [0.037, 2.463, 23.1], [4.167, 7.713, 23.395], [2.795, 0.714, 24.856], [8.047, 0.715, 24.857], [9.609, 2.376, 20.335], [2.343, 0.985, 15.924], [0.031, 5.96, 23.104], [8.041, 4.214, 24.871], [3.604, 2.891, 18.608], [1.045, 2.224, 20.298], [5.99, 9.722, 14.461], [1.22, 5.6, 17.19], [9.414, 4.21, 23.396], [2.791, 4.212, 24.866], [0.356, 0.708, 24.915], [6.633, 5.453, 17.356], [2.754, 5.957, 22.908], [3.901, 4.212, 21.322], [8.004, 5.958, 22.91], [7.852, 9.463, 20.745], [8.014, 2.474, 22.91], [0.038, 9.458, 23.096], [8.972, 9.383, 19.176], [4.123, 7.788, 21.263], [1.505, 2.462, 24.488], [8.044, 7.711, 24.861], [9.269, 7.846, 21.296], [5.602, 7.718, 24.925], [6.687, 0.54, 18.072], [9.839, 7.273, 13.354], [7.467, 9.891, 16.697], [9.288, 4.137, 21.268], [4.167, 4.214, 23.395], [6.756, 2.466, 24.492], [5.283, 9.462, 23.104], [8.021, 1.869, 18.978], [3.536, 3.798, 16.292], [4.654, 0.641, 17.199], [6.307, 10.245, 19.792], [6.993, 7.373, 20.111], [5.788, 7.933, 17.764], [0.352, 7.711, 24.92], [8.465, 5.956, 20.732], [5.607, 0.714, 24.918], [9.419, 7.709, 23.392], [5.6, 4.214, 24.924], [3.044, 4.888, 17.979], [4.173, 0.716, 23.392], [2.792, 7.711, 24.863], [6.751, 5.963, 24.496], [5.288, 2.466, 23.103], [1.833, 9.928, 17.463], [5.28, 5.966, 23.109], [2.906, 9.31, 20.668], [2.761, 9.461, 22.907], [3.063, 6.063, 20.861], [10.467, 8.156, 19.544], [5.005, 2.162, 14.963], [1.504, 9.458, 24.488], [1.629, 7.613, 20.68], [8.013, 9.461, 22.908], [2.916, 2.568, 20.611], [0.35, 4.21, 24.922], [9.424, 0.71, 23.39], [6.754, 9.463, 24.49], [3.618, 0.72, 21.057], [9.093, 0.641, 21.25], [1.5, 5.958, 24.492], [7.009, 4.917, 19.735], [7.577, 3.744, 18.163], [10.449, 1.629, 14.322], [0.766, 3.377, 16.261], [7.363, 3.301, 14.062], [0.289, 0.582, 12.456], [3.233, 5.331, 14.62], [8.486, 7.299, 11.914], [4.416, 2.402, 16.95], [5.733, 1.356, 10.109], [0.69, 1.674, 15.904], [5.098, 7.981, 13.292], [4.132, 7.972, 17.289], [3.336, 8.802, 18.64], [8.746, 1.235, 12.047], [1.958, 4.725, 13.075], [4.192, 0.168, 14.926], [10.142, 4.48, 17.09], [0.956, 6.878, 11.833], [1.334, 9.924, 19.432], [6.114, 2.576, 17.467], [7.459, 5.359, 15.214], [3.34, 9.022, 16.105], [9.368, 3.279, 13.294], [5.293, 4.73, 14.286], [8.576, 3.83, 16.389], [0.707, 8.194, 17.389], [10.419, 8.984, 12.246], [9.655, 3.805, 18.653], [8.899, 8.519, 14.639], [2.016, 4.867, 19.658], [9.686, 6.393, 19.246], [7.31, 8.877, 15.274], [0.974, 7.067, 14.881], [6.149, 6.454, 18.808]]}, "structure_after_r2SCAN": {"cell_angstrom": [10.5, 10.5, 30.0], "elements": "O Si O O Si O O O O O O O Si Si O O Si Si O O Si O O O O O O Si Si O Si Si O Si Si Si O Si O O O Si Si O O O O O Si Si O O Si Si O O O O O O Si O O O O Si O O O O Si O O O O Hf O O Hf O O O O O O O Hf O O O O O O Hf O O O O Hf O O O Hf Hf O O Hf Hf O O O O O O O O Hf O Hf O Hf Hf O Hf O Hf O Hf O Hf Hf O Hf O O Hf O Hf Hf O O Hf O Hf O O O Lu Lu O Ge O Ge Lu Ge O O O Lu Ge O O O Lu O Lu O O O O O O O O Ge O Ge", "tags": "111010100010011100000100100111111011000101011111000100100001010010110010122222112211112221212122112212111122211111121222122221212111212122211211111111111111111111111111111111111", "positions_angstrom": [[1.843, 2.825, 9.463], [3.351, 10.174, 11.421], [10.329, 1.076, 10.144], [10.174, 3.996, 5.075], [5.799, 3.374, 13.794], [6.128, 1.006, 5.553], [3.497, 1.291, 11.428], [4.032, 7.667, 8.176], [0.287, 7.834, 7.391], [8.171, 8.088, 7.74], [0.836, 0.999, 17.221], [9.475, 1.37, 5.466], [5.433, 10.312, 6.447], [2.968, 4.019, 9.34], [10.152, 8.537, 9.679], [8.024, 9.635, 10.466], [9.619, 8.668, 8.14], [2.504, 10.096, 6.708], [2.319, 4.42, 5.453], [2.261, 8.677, 5.906], [0.765, 8.012, 5.846], [7.046, 7.136, 9.797], [1.303, 0.606, 6.336], [10.314, 9.224, 5.235], [6.078, 8.391, 11.747], [5.412, 8.695, 6.129], [7.575, 3.194, 5.377], [0.802, 7.026, 16.187], [4.728, 2.259, 10.989], [2.471, 5.258, 10.278], [7.454, 8.165, 11.004], [8.707, 0.618, 10.535], [10.062, 3.923, 9.662], [4.936, 7.294, 6.872], [2.23, 5.857, 11.785], [0.416, 2.659, 10.255], [6.409, 2.52, 7.679], [6.594, 1.3, 8.74], [6.242, 6.45, 7.319], [4.291, 3.511, 10.112], [8.523, 5.543, 8.298], [0.838, 8.434, 10.837], [10.264, 0.127, 6.12], [8.075, 1.413, 9.292], [0.421, 2.76, 11.875], [3.732, 9.697, 12.915], [3.471, 6.609, 12.58], [9.296, 5.47, 13.755], [9.132, 2.937, 5.783], [0.816, 5.0, 5.707], [6.099, 10.469, 7.93], [2.085, 7.834, 9.906], [6.217, 2.586, 6.054], [9.75, 4.507, 8.172], [3.92, 6.492, 16.375], [9.269, 3.171, 7.387], [0.504, 5.069, 7.305], [4.152, 6.164, 5.995], [0.719, 6.55, 5.143], [4.141, 9.403, 10.252], [3.755, 4.588, 6.226], [9.829, 6.298, 16.329], [2.544, 9.824, 8.301], [3.454, 4.271, 7.79], [1.766, 9.924, 11.184], [7.463, 6.754, 8.312], [5.362, 2.757, 12.378], [6.554, 7.475, 14.86], [3.888, 0.28, 6.306], [4.923, 3.544, 5.727], [3.224, 8.64, 9.146], [9.679, 10.195, 7.582], [4.778, 6.045, 18.92], [3.148, 2.593, 22.628], [0.422, 2.585, 22.823], [4.552, 7.835, 23.118], [3.18, 0.836, 24.579], [8.432, 0.837, 24.58], [9.995, 2.479, 19.972], [2.392, 0.836, 15.29], [0.416, 6.082, 22.827], [8.426, 4.336, 24.594], [3.95, 3.113, 18.478], [1.432, 2.404, 20.058], [6.211, 9.894, 14.134], [1.562, 5.606, 16.724], [9.799, 4.332, 23.119], [3.176, 4.334, 24.589], [0.741, 0.83, 24.638], [6.85, 5.472, 17.094], [3.139, 6.079, 22.631], [4.214, 4.345, 21.048], [8.389, 6.08, 22.633], [8.276, 9.562, 20.469], [8.399, 2.596, 22.633], [0.423, 9.58, 22.819], [9.395, 9.498, 18.904], [4.542, 7.896, 20.987], [1.89, 2.584, 24.211], [8.429, 7.833, 24.584], [9.68, 7.974, 21.022], [5.987, 7.84, 24.648], [6.846, 0.663, 17.923], [9.912, 7.331, 13.272], [7.518, 10.097, 16.469], [9.688, 4.215, 20.945], [4.552, 4.336, 23.118], [7.141, 2.588, 24.215], [5.668, 9.584, 22.826], [8.292, 1.937, 18.681], [3.484, 3.751, 16.133], [4.514, 0.777, 17.081], [6.642, 10.312, 19.627], [7.42, 7.449, 19.842], [6.181, 7.99, 17.564], [0.737, 7.833, 24.643], [8.912, 6.066, 20.432], [5.992, 0.836, 24.641], [9.804, 7.831, 23.115], [5.985, 4.336, 24.647], [3.355, 5.03, 17.767], [4.558, 0.838, 23.114], [3.177, 7.833, 24.586], [7.136, 6.085, 24.218], [5.673, 2.588, 22.826], [2.386, 10.109, 17.193], [5.665, 6.088, 22.832], [3.34, 9.42, 20.391], [3.146, 9.583, 22.63], [3.437, 6.215, 20.595], [10.915, 8.301, 19.275], [5.204, 2.307, 14.913], [1.889, 9.58, 24.211], [2.025, 7.821, 20.501], [8.398, 9.583, 22.631], [3.299, 2.646, 20.421], [0.735, 4.332, 24.645], [9.809, 0.832, 23.113], [7.139, 9.585, 24.213], [4.053, 0.831, 20.824], [9.492, 0.777, 20.95], [1.885, 6.08, 24.215], [7.452, 5.01, 19.423], [7.863, 3.787, 17.845], [10.283, 1.443, 14.385], [0.784, 3.49, 15.54], [7.392, 3.528, 13.849], [0.259, 0.577, 12.484], [3.038, 5.327, 14.515], [8.43, 7.332, 11.973], [4.585, 2.536, 16.786], [5.716, 1.388, 10.094], [0.895, 1.724, 15.673], [5.006, 7.954, 13.311], [4.558, 8.011, 16.98], [3.743, 8.846, 18.334], [8.719, 1.128, 12.065], [1.873, 4.745, 12.908], [4.418, 0.327, 14.603], [10.385, 4.587, 16.653], [0.912, 6.903, 11.726], [1.811, 10.056, 19.158], [6.296, 2.624, 17.296], [7.451, 5.514, 14.974], [3.822, 9.077, 15.775], [9.5, 3.371, 13.48], [5.264, 4.869, 14.165], [8.767, 3.95, 16.022], [1.15, 8.322, 17.139], [10.41, 9.013, 12.162], [9.991, 3.848, 18.218], [9.043, 8.587, 14.601], [2.271, 5.265, 19.331], [10.149, 6.524, 18.993], [7.43, 9.045, 15.052], [1.205, 7.193, 14.649], [6.52, 6.515, 18.58]]}, "run_times": ["melt and quench of 2 cells with the learned potential PET-MAD, 64 runs (177 atoms): 4,263 to 6,006 s each on 4 vCPUs (AMD EPYC).", "r²SCAN relaxation, 127 runs (177 atoms): 154 to 1,325 s each on 16 vCPUs (AMD EPYC, Intel Xeon).", "HSE06 single point, 4 runs (177 atoms): 616 to 988 s each on 16 vCPUs (AMD EPYC, Intel Xeon).", "r²SCAN relaxation (177 atoms): 655 s on 16 vCPUs (Intel Xeon)."]}